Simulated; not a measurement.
{"formula": "Tb6FeBi2", "space_group": "P-62m", "property": "electric field gradients and quadrupole couplings", "method": {"name": "r²SCAN+rVV10", "program": "our DFT code", "known_error": "In our tests on 74 crystals, none a known magnet or with a U, 83 quadrupole couplings lay typically 10% from the measured ones, but small ones can be far off, and in four salts with nearly degenerate d orbitals Fe's Mössbauer splittings were mostly 1.6 to 3 times too large."}, "notes": ["The gradients are for atoms at rest. Vzz is the tensor's principal value of largest size. A coupling is the size of eQVzz/h, for the isotope's tabulated quadrupole moment Q (Stone, IAEA, INDC(NDS)-0833, 2021, and for Bi arXiv:2503.19488). A site's number counts its element's sites in the structure's order. The gradients are calculated with harder PAW data than usual, which can change the gradients at elements other than Bi by about a tenth.", "Spin–orbit coupling is left out, which can move the gradients at and beside Bi. In our tests it moved some heavy elements' by next to nothing, and Bi's in Bi₂Se₃ by over half.", "In our tests on five metals of lanthanides with 4f in the core, each relaxed in both codes, our DFT code's and VASP's gradients at atoms other than the lanthanide and Pt differed by up to a quarter, and small ones and their asymmetries by more.", "Any hyperfine field from the 4f moments of Tb is left out.", "The remaining notes are on the crystal's structure and ground state.", "Tb is calculated as trivalent, with its 4f electrons held in the core, so their moment and levels are left out. Its PAW file is pslibrary's, regenerated with an added f projector that was set by agreement with VASP.", "r²SCAN puts the magnetic metals Cr, Fe and Co too low in energy beside many of their compounds, so one that has been made can seem unstable, most of all where that element is among its competing phases.", "r²SCAN+rVV10 can give a metal moments that are too large, or that the real one lacks, and can choose the wrong order."], "caution": "Some of these results are doubtful; see the notes after them.", "structure": {"cell": {"a": 8.334, "c": 4.172}, "sites": [["Tb", "3f", 0.4, 0, 0], ["Tb", "3g", 0.7654, 0, 0.5], ["Fe", "1a", 0, 0, 0], ["Bi", "2d", "1/3", "2/3", 0.5]], "relaxed_in": "r²SCAN+rVV10", "starting_structure": "a calculated one from the Materials Project"}, "values": {"sites": {"Tb1": {"Vzz_1e21_V_per_m2": null}, "Tb2": {"Vzz_1e21_V_per_m2": null}, "Fe": {"Vzz_1e21_V_per_m2": 2.25, "asymmetry": 0.21}, "Bi": {"Vzz_1e21_V_per_m2": -4.86, "asymmetry": 0.47, "Vzz_axis": "along c", "isotope": "209Bi", "quadrupole_coupling_size_MHz": 49.6, "highest_NQR_line_MHz": 8.12}}}, "ground_state": {"method": "r²SCAN+rVV10", "program": "our DFT code", "energy_above_hull_meV_per_atom": 16, "magnetic_order_without_4f_moments": "antiferromagnetic", "kind_of_order_is_decided_in_this_method": false}, "notes_on_the_results": {"notes": ["In 10²¹ V/m², Vzz comes out as −5.21 (asymmetry 0.41) at Tb1 and +5.03 (asymmetry 0.56) at Tb2. That isn't given as a value, since the 4f electrons are frozen as a round shell, which leaves out their own gradient.", "By Löwdin's projections, Bi's p orbital along the axis of Vzz holds 1.30 electrons, and the two across it 1.28 each on average. These counts move charge from anions to cations, so they compare only between sites with like neighbours, and to about 0.03 electron. In our tests an imbalance of under 0.2 electron followed the gradient poorly.", "At Fe, a coarser mesh of k-points may change the gradient by up to a quarter, or by 0.04 × 10²¹ V/m² where it is small.", "The gradients are those of the magnetic state, whose order, uneven filling of the orbitals or slight distortion can give a site a gradient or an asymmetry that the structure's symmetry forbids. Where it makes a site's atoms differ, the largest is given. Vzz runs from −5.21 to +3.74 at Tb1 and from +4.59 to +5.03 at Tb2. An NQR line leaves out the hyperfine field of that order, which would split it.", "The remaining notes are on the crystal's structure and ground state.", "The magnetic order is undecided, since the lowest states are too close to rank with confidence.", "In its magnetic order, a distortion shifts atoms by up to 0.07 Å, which is averaged out in the structure that is given."]}, "run_times": {"this_property": ["Our DFT code, r²SCAN+rVV10 single point with electric field gradients (36 atoms, 100 k-points, spin-polarised, 800 eV cutoff): 14 min on 32 vCPUs (AMD EPYC).", "Our DFT code, r²SCAN+rVV10 single point with electric field gradients (36 atoms, 56 k-points, spin-polarised, 800 eV cutoff): 16 min on 16 vCPUs (AMD EPYC).", "Our DFT code, r²SCAN+rVV10 single point (36 atoms, 144 k-points, spin-polarised): 19 min on 16 vCPUs (AMD EPYC).", "Together these used 17 vCPU-hours."]}}